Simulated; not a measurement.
{"formula": "Ni2MnIn", "space_group": "Fm-3m", "property": "relaxed structure and ground state", "method": {"name": "vdW-DF-cx", "program": "VASP 6.6.1", "in_general": "The crystal is relaxed with density functional theory in VASP, a plane-wave PAW code, using vdW-DF-cx, a nonlocal van der Waals functional, with spin. DFT starts from a learned potential's guess (PET-MAD or PET-OMat) where that lies near the starting structure, and from the starting structure too where the guess goes far. A few collinear magnetic orders are tried wherever a moment survives, and the relaxation keeps the starting symmetry unless such an order lowers it. All this is at 0 K, for perfectly ordered crystals, without zero-point energy, spin–orbit coupling or a Hubbard U. VASP gives the energies, forces and stresses, and our own optimiser moves the atoms and the cell, with the stress corrected for the finite cutoff.", "caveats": ["This functional's exchange is a GGA's, which makes a magnetic insulator's gap far too narrow, or closes it. In our test rev-vdW-DF2 gave NiCl₂ 1.0 eV, where HSE06 gave 4.2."]}, "notes": ["This functional's exchange is a GGA's, which makes a magnetic insulator's gap far too narrow, or closes it. In our test rev-vdW-DF2 gave NiCl₂ 1.0 eV, where HSE06 gave 4.2."], "structure": {"cell": {"a": 5.978}, "sites": [["Ni", "8c", 0.25, 0.25, 0.25], ["Mn", "4a", 0, 0, 0], ["In", "4b", 0.5, 0.5, 0.5]], "relaxed_in": "vdW-DF-cx", "starting_structure": "a measured one from the Crystallography Open Database", "before_relaxation": {"space_group": "Fm-3m", "cell": {"a": 6.075}, "sites": [["Ni", "8c", 0.25, 0.25, 0.25], ["Mn", "4a", 0, 0, 0], ["In", "4b", 0.5, 0.5, 0.5]]}}, "values": {"volume_Å3_per_atom": 13.35, "density_g_per_cm3": 8.93, "formation_energy_eV_per_atom": -0.091, "band_gap_eV": 0.0, "magnetic_order": "ferromagnetic", "net_spin_moment_μB_per_formula_unit": 4.21, "largest_atomic_spin_moment_μB": 3.47}, "measured": ["Measured at an unlisted temperature: a = 6.075 Å (Buschow et al., Journal of Magnetism and Magnetic Materials 38, 1, 1983; COD 1537968). The relaxed volume is 4.7% smaller."], "notes_on_the_results": {"notes": ["Relaxed Ni₂MnIn: space group Fm-3m, 4 atoms in the primitive cell, 13.35 Å³ per atom, 8.93 g/cm³", "Neighbours: Ni has 4 In at 2.59 Å, 4 Mn at 2.59 Å and 6 Ni at 2.99 Å. Mn has 8 Ni at 2.59 Å and 6 In at 2.99 Å. In has 8 Ni at 2.59 Å and 6 Mn at 2.99 Å.", "Formation energy: −0.091 eV per atom, from ferromagnetic fcc Ni (space group Fm-3m), antiferromagnetic fcc Mn (space group Fm-3m, not its usual form) and tetragonal In (space group I4/mmm).", "Magnetism: ferromagnetic, with a net moment of 4.21 μB per formula unit (μ₀M = 0.918 T). The moments within atomic spheres, whose radii are about 0.4 of each atom's shortest bond and so grow with it, are Ni 0.35, Mn 3.47 μB.", "This is the lowest state found from six collinear starts. On the structure relaxed from parallel spins, rougher runs with fewer k-points give the states these energies in meV per Mn, by the share of Mn–Mn pairs that are opposed: parallel, 0; 1/4 at 4.23 Å and half at 5.98 Å, +44; 2/3 at 4.23 Å and 1/3 at 5.98 Å, +51; half at 4.23 Å and all at 5.98 Å, +53. With each relaxed and with the full k-points, the best other state of short period lies 56 meV per Mn higher. An order that turns over less often, as with two layers up and two down, or unevenly, as with one spin in four, lies closer to parallel spins, at +44 meV per Mn in the rougher runs, but isn't counted as the best other state. The list leaves out further states, from +60 up.", "Band gap (vdW-DF-cx): none, so it is a metal. The density of states at the Fermi level, averaged over about 0.1 eV, is 0.65 per eV per atom. Its spin polarisation is 31%, in favour of the minority spin."]}, "run_times": {"this_calculation": ["VASP, vdW-DF-cx single point, 7 runs (spin-polarised): from 30 s (4 atoms, 8×8×8 k-mesh, light settings) to 3.6 min (8 atoms, 500 k-points) on 16 vCPUs, summing to 9.8 min.", "VASP, vdW-DF-cx single point, 2 runs (16 atoms, 128 k-points, spin-polarised, light settings): 3.1 to 4.8 min each on 32 vCPUs (Intel Xeon).", "The learned potential PET-OMat, finite-difference Hessian to precondition DFT's relaxation, 3 runs: from 8 s (4 atoms) to 10 s (8 atoms) on 4 vCPUs (Intel Xeon), summing to 27 s.", "VASP, vdW-DF-cx relaxation, 3 runs (spin-polarised, 3 steps): from 1.7 min (4 atoms, 7×7×7 k-mesh) to 11 min (8 atoms, 500 k-points) on 16 vCPUs (AMD EPYC), summing to 18 min.", "VASP, vdW-DF-cx single point with band energies (4 atoms, 13×13×13 k-mesh, bands at 83 k-points, spin-polarised): 2.2 min on 16 vCPUs (AMD EPYC).", "Together these used 12 vCPU-hours."]}}